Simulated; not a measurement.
{"formula": "Ru3PtAl4", "space_group": "Pmmm", "property": "optical response and colour of a metal", "method": {"name": "r²SCAN", "program": "dft", "known_error": "In our tests on 21 metals, its reflectance near 633 nm missed the measured one by 4 percentage points in the median, but by 19 to 28 in copper, TiN and AuAl₂, and in an earlier test by 38 in VN."}, "notes": ["The spectrum is that of independent particles, without local fields or spin–orbit coupling. The free electrons' damping isn't calculated, but taken as 0.1 eV. The transitions between bands are smeared by 0.1 eV, and their lifetimes, which would smooth peaks and dips, are left out.", "A reflectance is a flat surface's at normal incidence, and the colour is that of its mirror reflection in daylight. They and ε are means over polarisations. The film is free-standing and has that mean ε, and the sunlight is AM1.5G. The sphere is far smaller than the wavelength, and a value for a range is a mean over photon energy. The dip is the lowest clear local minimum from 390 to 750 nm, and its place is only rough.", "The lowest plasmon is taken as the first energy at which ε₁ rises through zero with an ε₂ under 2, or under 5 if that zero is sharp. The strongest peak of energy loss can lie far higher. Over 8 eV ε₁ often grazes zero, so the plasmon can be many eV wide, and another zero could have counted. Its energy hasn't been tested against measurement."], "structure": {"cell": {"a": 3.038, "b": 4.2, "c": 8.421}, "sites": [["Ru", "1a", 0, 0, 0], ["Ru", "2r", 0, 0.5, 0.2555], ["Pt", "1c", 0, 0, 0.5], ["Al", "1f", 0.5, 0.5, 0], ["Al", "1h", 0.5, 0.5, 0.5], ["Al", "2s", 0.5, 0, 0.2412]], "relaxed_in": "r²SCAN", "starting_structure": "a calculated one from the Alexandria database"}, "values": {"unscreened_plasma_energy_of_free_electrons_eV": 5.53, "least_unscreened_plasma_energy_over_polarisations_eV": 5.18, "polarisation_of_plasmon_and_onset": "along b", "lowest_plasmon_eV": 23.63, "interband_onset_eV": null, "reflectance_percent": {"450 nm": 42, "550 nm": 39, "633 nm": 37, "650 nm": 37}, "permittivity_at_633_nm": {"ε1": 2.0, "ε2": 9.8}, "dip_in_reflectance": {"wavelength_nm": 660, "reflectance_percent": 37}, "interband_ε2": {"0.5 eV": 54, "0.75 eV": 34, "1 eV": 16, "1.25 eV": 8.9, "1.5 eV": 6.7, "2 eV": 9.4, "3 eV": 12, "5 eV": 6.5}, "colour_CIELAB": {"L*": 69, "a*": -1, "b*": -4, "C*": 4}, "sunlight_absorbed_by_an_opaque_piece_percent": 43, "daylight_through_a_10_nm_film_percent": 38, "width_of_hyperbolic_range_eV": 0.0, "absorption_of_a_small_sphere_in_water_um2_per_um3": {"400 to 700 nm": 17, "700 to 1350 nm": 11}, "mean_interband_ε2_from_800_to_2500_nm": 21}, "ground_state": {"method": "r²SCAN", "program": "dft", "energy_above_hull_meV_per_atom": 23, "magnetic_order": "none"}, "notes_on_the_results": {"notes": ["The free electrons' plasma energy is 5.53 eV (5.6 along a, 5.8 along b and 5.2 along c). The plasmon is given for light polarised along b, where the crystal conducts best. That polarisation's ε₁ first rises through zero at 1.78 eV, but with an ε₂ of 5.6 that is too damped to count as a plasmon. The lowest zero that is sharp, or has little loss, is the plasmon at 23.63 eV.", "Up to 8 eV, the mean ε₂ of the transitions between bands has a local peak of 13 at 2.6 eV. For light polarised along b, the ε₂ of the transitions between bands is already over 1 at 0.3 eV, the lowest energy that is looked at, so no onset is given. A clear window, in which it stays under 1 just above the plasmon, is looked for only where the plasmon lies under 5 eV.", "At 633 nm, by axis, ε is −0.91 + 15i along a, 3.8 + 6.7i along b and 2.9 + 8.0i along c. Depending on the polarisation, it reflects 50% along a, 29% along b and 33% along c, a contrast of 21 points.", "Between 0.5 and 5 eV, a small sphere of it in water absorbs with its most prominent peak at 1.63 eV, where its cross-section for each volume is 25 μm² per μm³ and ε is −3.5 + 5.7i for the polarisation that absorbs most. By 5 eV that cross-section has risen further, to 55. The sphere's plasmon needs ε₁ near −3.5 and a small ε₂.", "From 3.24 eV to 3.87 eV, ε₁ is negative for one polarisation and positive for another, and that is the widest of several such stretches. But to count as hyperbolic it has to be larger in size than ε₂ in both, and no such range is 0.05 eV wide. Within that stretch it comes nearest at 3.40 eV, where ε is −0.97 + 11i along a, 1.4 + 13i along b and 2.3 + 10i along c.", "The remaining notes are on the crystal's structure and ground state.", "The crystal lies 23 meV per atom above another structure of this formula, one built by analogy with a form of Sc₄Ru₃Pt, in space group R-3m."]}, "run_times": {"this_property": ["r²SCAN single point with independent-particle optics (8 atoms, 560 k-points, 55 empty bands): 31 min on 4 vCPUs (AMD EPYC)."]}}